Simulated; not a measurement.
{"kind": "a ferroelectric domain wall's energy and its barrier to moving", "material": "BeO", "phase": "wurtzite (P6₃mc), whose non-polar parent has flat hexagonal layers. That phase is assumed, and needn't be the stable one, nor switch in practice", "condition": "a bulk crystal strained across its polar axis, by +4% in both directions, with c relaxed, as in a film", "wall": "180° wall on (31-40), an IDB* with a kink every 3½ cells, whose step moves those kinks", "method": "Plane-wave PAW DFT at 0 K, with no applied field and no zero-point energy, in our DFT code, whose builds are named with the runs below. The main method is r²SCAN+rVV10, on whose forces the structures were relaxed. The periodic cell has 140 sites and two walls, and is 23 Å long. Its first two vectors are the single domain's, and its third was free, under that domain's own stress, so that the energies are enthalpies. The two domains were joined at a plane and relaxed, from 3 starts. The learned potential PET-MAD then relaxed 15 shaken or shifted copies of one wall, and found no other low form that passed our tests. The step is a climbing elastic band of 7 images, on which one wall moves by 0.67 Å to its next like place, everywhere at once. PET-MAD relaxed 4 starting paths, and DFT 1 of them, with steps that the potential proposed. All that was done again in r²SCAN and PBEsol, each from its own relaxed crystal. The values in LDA and HSE06 are single points on the main method's structures, stretched to each one's own lattice, which tend to agree better than separate relaxations would. Our DFT code's energies are on a 4×2×1 k-mesh through Γ, where the relaxations had it shifted, at a cutoff of 540 eV (510 in HSE06). Its search for lower electronic states was on for each of those points, which were closed shells, without spin. A real wall moves far more easily, by small nuclei and with the help of heat.", "numerical_checks": "In a few early wurtzites and PbTiO₃, VASP's wall energies and barriers on the same structures lay within 3% of these. In 19 walls a search three times as wide changed no energy by over 0.1%, and lowered no barrier by over 3.4 mJ/m² (7%). In short cells of 17 wurtzites and PbTiO₃ the RPA's wall energies lay 3 to 14% over r²SCAN's, and its barriers within 9%. In AgI, CuI and CuBr its energies were 25 to 290% higher, and its barriers up to 41%. In nine fluorites its energies lay within 3%, but for the Pbca wall's, which were about 10 mJ/m² (35 to 71%) lower, and its barriers were up to 54% higher. In longer cells GaN's values moved by under 1%, and the energy and barrier of PbTiO₃'s 90° wall by 1.5 and 11%.", "series": ["The 180° wall on (31-40), an IDB* with a kink every 3½ cells, whose step moves those kinks, in bulk BeO that is strained across its polar axis, changing the biaxial strain"], "lab_check": "No measured barrier or binding energy was found, nor any directly measured wall energy, so those are unchecked. The main method met five of six marks on walls' structure and gap, which were set beforehand. At GaN's (10-10) wall one domain's Ga layers lie 7.5 pm along c from the other's N layers, against a measured 8 ± 1 (7% less), and the wall expands by 4.7 pm, against 0 ± 4, which is the miss (1.7% of the planes' spacing; Labat et al., doi:10.1021/acsnano.5b03857). That plane is lower than (11-20), as is seen. The gap there is unchanged within 0.4%, where luminescence suggests a fall of 0.55% (arXiv:1607.04036). That met its mark only barely, so small changes of a gap shouldn't be trusted. In GaN with 31% Sc, the steps between facing columns are 2% larger for the metals, and 15% smaller for N, than those imaged in a film that its authors modelled at that share (arXiv:2312.08645).", "wall_energy_mJ_per_m2": {"r²SCAN+rVV10": 212.5, "r²SCAN": 199.9, "PBEsol": 203.3, "LDA": 226.7, "HSE06": 191.0}, "barrier_to_one_step_mJ_per_m2": {"r²SCAN+rVV10": 119.5, "r²SCAN": 118.7, "PBEsol": 109.3, "LDA": 118.1, "HSE06": 119.8}, "agreement": "The methods agree on the sign of the wall's energy, and span 16% of the largest value. The methods agree on the sign of the barrier, and span 9% of the largest value.", "frame": "The wall lies in the xy plane, with the domain A above it and B below, and a step moves it upwards, so that B grows. From the non-polar parent, A's cations are shifted against its anions towards +x, and B's towards −x, and at a 90° wall both towards +z as well. A row is a line of atoms along x.", "in_r²SCAN+rVV10": {"single_domain": {"lattice_Å": {"a": 2.794, "c": 4.3}, "tensile_stress_GPa": {"a": 18.7, "c": 0.0}, "change_of_polarisation_as_the_wall_passes_by_Berry_phases_µC_per_cm2": 227.7}, "expansion_across_the_wall_pm": 3, "offset_of_A's_cation_lattice_from_B's_along_x_and_y_pm": [67, 0], "rows_across_the_wall": {"columns": "element, height above the wall (Å), shift along x (Å) from the middle of its three anions in the basal plane and the two along c", "rows": ["Be -5.5 -0.507", "Be -5.3 -0.506", "Be -4.8 -0.506", "Be -4.6 -0.506", "Be -4.1 -0.508", "Be -3.9 -0.505", "Be -3.5 -0.509", "Be -3.2 -0.507", "Be -2.8 -0.509", "Be -2.6 -0.507", "Be -2.1 -0.508", "Be -1.9 -0.507", "Be -1.5 -0.429", "Be -1.2 -0.508", "Be -0.8 -0.429", "Be -0.6 -0.429", "Be -0.1 -0.429", "Be 0.1 0.429", "Be 0.6 0.429", "Be 0.8 0.429", "Be 1.2 0.508", "Be 1.5 0.429", "Be 1.9 0.507", "Be 2.1 0.508", "Be 2.6 0.507", "Be 2.8 0.509", "Be 3.2 0.507", "Be 3.5 0.509", "Be 3.9 0.505", "Be 4.1 0.508", "Be 4.6 0.506", "Be 4.8 0.506", "Be 5.3 0.506", "Be 5.5 0.507", "Be 5.9 0.507"]}, "bonds_and_charges": {"about": "An ion's neighbours are the counter-ions within 1.27 times the mean of its three shortest bonds.", "in_a_domain": {"Be": {"ions_by_number_of_neighbours": {"4": 2}, "shortest_mean_longest_bond_Å": [1.644, 1.679, 1.691], "least_and_most_Bader_charge": [1.76, 1.76]}, "O": {"least_and_most_Bader_charge": [-1.76, -1.76]}}, "within_2.9_Å_of_the_wall": {"Be": {"ions_by_number_of_neighbours": {"4": 18}, "shortest_mean_longest_bond_Å": [1.639, 1.675, 1.705], "least_and_most_Bader_charge": [1.76, 1.76]}, "O": {"least_and_most_Bader_charge": [-1.76, -1.76]}}, "the_same_at_the_top_of_the_step": {"Be": {"ions_by_number_of_neighbours": {"4": 17}, "shortest_mean_longest_bond_Å": [1.634, 1.679, 2.062], "least_and_most_Bader_charge": [1.76, 1.77]}, "O": {"least_and_most_Bader_charge": [-1.77, -1.75]}}}, "step": {"wall's_area_in_the_cell_Å2": 43.3, "images'_energies_meV": [0, 127, 285, 323, 234, 323, 283, 125, 0], "share_of_the_step's_dipole_by_formal_charges": [0.0, 0.11, 0.23, 0.31, 0.5, 0.69, 0.77, 0.89, 1.0], "furthest_move": "Be, by 0.65 Å", "order": "The cell's 2 moving rows go one after another.", "field_that_would_tilt_every_image_below_the_start_to_first_order_MV_per_cm": 30.0}}, "in_r²SCAN": {"lattice_Å": {"a": 2.799, "c": 4.307}, "tensile_stress_GPa": {"a": 18.5, "c": 0.0}, "change_of_polarisation_as_the_wall_passes_by_Berry_phases_µC_per_cm2": 227.6}, "in_PBEsol": {"lattice_Å": {"a": 2.8, "c": 4.301}, "tensile_stress_GPa": {"a": 17.6, "c": 0.0}, "change_of_polarisation_as_the_wall_passes_by_Berry_phases_µC_per_cm2": 225.5}, "band_edges": {"about": "On the k-mesh, with the potentials lined up in the middles of the domains.", "r²SCAN+rVV10": {"gap_of_a_single_domain_eV": 7.668, "gap_of_the_cell_with_walls_eV": 7.581, "shifts_of_its_valence_and_conduction_edges_eV": [0.05, -0.03]}, "HSE06": {"gap_of_a_single_domain_eV": 8.783, "gap_of_the_cell_with_walls_eV": 8.7, "shifts_of_its_valence_and_conduction_edges_eV": [0.05, -0.03]}}, "structure_in_r²SCAN+rVV10": {"about": "The atoms within 5.5 Å of the plane where the domains were joined, in Å.", "cell": [[4.3, 0.0, 0.0], [0.0, 10.076, 0.0], [0.0, 5.819, 23.558]], "atoms": ["Be 1.736 7.278 -5.499", "O 0.092 7.278 -5.498", "Be -0.414 3.015 -5.273", "O 2.242 3.015 -5.273", "Be 1.736 4.566 -4.827", "O 0.092 4.565 -4.827", "Be -0.413 0.303 -4.601", "O 2.242 0.303 -4.602", "Be 1.735 1.854 -4.158", "O 0.092 1.854 -4.156", "Be -0.413 7.666 -3.930", "O 2.242 7.666 -3.931", "Be 1.733 -0.861 -3.490", "O 0.092 -0.860 -3.486", "Be -0.414 4.955 -3.262", "O 2.242 4.953 -3.261", "Be 1.734 6.502 -2.818", "O 0.092 6.502 -2.814", "Be -0.414 2.237 -2.581", "O 2.244 2.240 -2.585", "Be 1.734 3.789 -2.135", "O 0.094 3.788 -2.138", "Be -0.415 -0.470 -1.906", "O 2.245 -0.472 -1.915", "Be 1.744 1.070 -1.501", "O 0.088 1.071 -1.491", "Be -0.416 6.899 -1.236", "O 2.245 6.895 -1.244", "Be 1.745 8.433 -0.827", "O 0.089 8.436 -0.818", "Be -0.407 4.211 -0.593", "O 2.239 4.200 -0.590", "Be 1.744 5.718 -0.155", "O 0.090 5.727 -0.147", "Be 0.246 1.479 0.155", "O 1.900 1.470 0.147", "Be 2.397 2.986 0.594", "O -0.249 2.997 0.590", "Be 0.245 8.839 0.827", "O 1.901 8.836 0.819", "Be 2.406 0.298 1.236", "O -0.255 0.302 1.244", "Be 0.246 6.127 1.501", "O 1.902 6.126 1.491", "Be 2.405 7.667 1.906", "O -0.255 7.669 1.915", "Be 0.256 3.407 2.136", "O 1.896 3.409 2.139", "Be 2.404 4.960 2.581", "O -0.255 4.957 2.585", "Be 0.256 0.695 2.818", "O 1.898 0.695 2.815", "Be 2.404 2.242 3.262", "O -0.252 2.244 3.261", "Be 0.256 8.058 3.490", "O 1.898 8.057 3.486", "Be 2.403 9.606 3.930", "O -0.252 9.607 3.932", "Be 0.255 5.343 4.158", "O 1.897 5.342 4.156", "Be 2.403 6.894 4.601", "O -0.252 6.893 4.602", "Be 0.254 2.631 4.827", "O 1.898 2.632 4.827", "Be 2.404 4.182 5.273", "O -0.253 4.181 5.274", "Be 0.254 9.994 5.499", "O 1.898 9.995 5.499"]}, "run_times": ["r²SCAN+rVV10 relaxation of the unit cell in our DFT code, with starts or steps proposed by the learned potential PET-MAD, and its Berry phases, 2 runs (4 atoms): 26 to 45 s each on 8 vCPUs (AMD EPYC).", "r²SCAN+rVV10 relaxations and elastic bands of a clean wall in our DFT code, with starts or steps proposed by the learned potential PET-MAD (140 atoms): 374 s on 16 vCPUs (AMD EPYC).", "r²SCAN+rVV10 single points in our DFT code, with a search for lower electronic states (140 atoms): 39 s on 16 vCPUs (AMD EPYC).", "LDA relaxation of the unit cell in our DFT code, with starts or steps proposed by the learned potential PET-MAD, and its Berry phases, 2 runs (4 atoms): 32 to 42 s each on 8 vCPUs (AMD EPYC).", "LDA single points in our DFT code, with a search for lower electronic states (140 atoms): 34 s on 16 vCPUs (AMD EPYC).", "HSE06 relaxation of the unit cell in our DFT code, with starts or steps proposed by the learned potential PET-MAD, 2 runs (4 atoms): 17 to 25 s each on 8 vCPUs (AMD EPYC).", "HSE06 single points in our DFT code, with a search for lower electronic states (140 atoms): 27 s on one H200.", "r²SCAN relaxation of the unit cell in our DFT code, with starts or steps proposed by the learned potential PET-MAD, and its Berry phases, 2 runs (4 atoms): 25 to 28 s each on 8 vCPUs (AMD EPYC).", "r²SCAN relaxations and elastic bands of a clean wall in our DFT code, with starts or steps proposed by the learned potential PET-MAD (140 atoms): 680 s on 16 vCPUs (AMD EPYC).", "r²SCAN single points in our DFT code, with a search for lower electronic states (140 atoms): 45 s on 16 vCPUs (AMD EPYC).", "PBEsol relaxation of the unit cell in our DFT code, with starts or steps proposed by the learned potential PET-MAD, and its Berry phases, 2 runs (4 atoms): 19 to 27 s each on 8 vCPUs (AMD EPYC).", "PBEsol relaxations and elastic bands of a clean wall in our DFT code, with starts or steps proposed by the learned potential PET-MAD (140 atoms): 500 s on 16 vCPUs (AMD EPYC).", "PBEsol single points in our DFT code, with a search for lower electronic states (140 atoms): 28 s on 16 vCPUs (AMD EPYC)."]}